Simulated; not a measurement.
{"material": "amorphous Ho₀.₆Hf₀.₄O₁.₇ on GaN", "family": "amorphous insulators on GaN and silicon carbide", "design": {"channel": "GaN", "host": "Ho", "guest": "Hf", "share": 0.4, "nitrogen": 0}, "what": "one periodic stack of amorphous Ho₀.₆Hf₀.₄O₁.₇ and GaN(0001), with two interfaces", "formula": "Ga120Hf16Ho24H18N120O77", "method": "Quenched from the melt with the learned potential PET-MAD, and partly relaxed in r²SCAN (our DFT code) with the channel's inner planes held. The barriers use this stack's line-up, HSE06 edges for the channel, and dielectric-dependent PBE0 edges for the vibrating glass. The channel is two mirrored halves, whose backs are capped with hydrogen and face each other across a gap.", "check_against_measurements": {"summary": "Barriers for holes were compared with 18 photoemission values from three groups, mostly of simple oxides on GaN. A change of insulator within one group's values was 0.63 eV off, against 1.03 eV for predicting no change, but among the metal oxides alone it was hardly better than predicting no change. Barriers for electrons failed the same check (1.6 eV off, no better than no change), and oxynitrides, the interface's own dipole and the other properties are unchecked.", "properties": {"barrier for holes": {"bar": "missed, with an error in a change of 0.63 eV, where 0.5 was allowed and predicting no change gives 1.03", "least_change_taken_as_resolved": "0.65 eV"}}, "failed": {"barrier for electrons": "an error in a change of 1.63 eV, against a bar of 0.50 and 1.60 for predicting no change"}}, "known_limit": "Against 12 measured cases on GaN and SiC, ten of this method's conduction edges were within about 0.8 eV, as often high as low. MgO's was about 3 eV too low, and that of an oxide of Al and Ti 1.5 eV too high. So a change in the barrier for electrons between insulators was no better than predicting none. Where our DFT code holds a lanthanide's 4f shell in the core, it uses pslibrary's PAW files with an added f projector. That projector was set by agreement with VASP, so a repeat in VASP isn't wholly independent.", "caveats": ["The learned potential treated Ho as Y. DFT has Ho with its 4f shell in the core, so the edges leave out any 4f levels.", "By our own rule, a cell is partly crystallised if its cations' strongest Bragg peak is over half a perfect crystal's. Glassy ones have 0.15 to 0.4 of it, and some lie between.", "The hybrid's gaps of these glasses can miss those of real films by about 2 eV either way. Silica's is 9.9 eV against a measured 8.9 (Afanas'ev and Stesmans, 2000), and MgO's barriers on GaN are 2.3 eV for holes and 0.1 for electrons, against a measured 1.2 and 2.8 (Supardan and colleagues, 2019)."], "quench_ps": 13.8, "partly_crystallised": false, "strongest_bragg_peak_of_the_cations": 0.389, "barriers_ev": {"electrons": 2.137, "holes": 0.725}, "r2scan_gap_at_one_k_point_ev": 2.374, "largest_force_left_ev_angstrom": 0.035, "structure_from_learned_potential": {"lattice_angstrom": [[9.567, 5.524, 0.0], [-9.567, 5.524, 0.0], [0.0, 0.0, 45.484]], "sites_fractional": [["Ga", 0.0018, 0.5022, 0.613], ["Ga", 0.1695, 0.8416, 0.6148], ["Ga", 0.0041, 0.0033, 0.6175], ["Ga", 0.1633, 0.3311, 0.6202], ["Ga", 0.3403, 0.6692, 0.6169], ["Ga", 0.339, 0.1768, 0.6163], ["Ga", 0.5046, 0.5051, 0.6173], ["Ga", 0.6702, 0.8351, 0.6168], ["Ga", 0.5057, 0.0021, 0.6157], ["Ga", 0.6663, 0.3385, 0.6139], ["Ga", 0.8396, 0.6733, 0.618], ["Ga", 0.8347, 0.1689, 0.6151], ["N", 0.1721, 0.6722, 0.6033], ["N", 0.3389, 0.0072, 0.6028], ["N", 0.1692, 0.1706, 0.6033], ["N", 0.3328, 0.4977, 0.6041], ["N", 0.5038, 0.8343, 0.6021], ["N", 0.503, 0.3406, 0.6014], ["N", 0.6713, 0.6692, 0.6029], ["N", 0.8362, 0.0028, 0.6031], ["N", 0.6694, 0.1717, 0.602], ["N", 0.8355, 0.506, 0.6021], ["N", 0.0019, 0.8372, 0.6021], ["N", 0.0027, 0.3348, 0.6021], ["Ga", 0.1684, 0.668, 0.5596], ["Ga", 0.3344, 0.0014, 0.5597], ["Ga", 0.1668, 0.1675, 0.5603], ["Ga", 0.3328, 0.4988, 0.5606], ["Ga", 0.5006, 0.8331, 0.5595], ["Ga", 0.4999, 0.3345, 0.559], ["Ga", 0.6672, 0.6666, 0.56], ["Ga", 0.8337, 0.9998, 0.5599], ["Ga", 0.667, 0.167, 0.5592], ["Ga", 0.8333, 0.5016, 0.5592], ["Ga", 0.9995, 0.8336, 0.5595], ["Ga", 0.0012, 0.3329, 0.5594], ["N", 0.0, 0.5, 0.5457], ["N", 0.1667, 0.8333, 0.5457], ["N", 0.0, 0.0, 0.5457], ["N", 0.1667, 0.3333, 0.5457], ["N", 0.3333, 0.6667, 0.5457], ["N", 0.3333, 0.1667, 0.5457], ["N", 0.5, 0.5, 0.5457], ["N", 0.6667, 0.8333, 0.5457], ["N", 0.5, 0.0, 0.5457], ["N", 0.6667, 0.3333, 0.5457], ["N", 0.8333, 0.6667, 0.5457], ["N", 0.8333, 0.1667, 0.5457], ["Ga", 0.0, 0.5, 0.5027], ["Ga", 0.1667, 0.8333, 0.5027], ["Ga", 0.0, 0.0, 0.5027], ["Ga", 0.1667, 0.3333, 0.5027], ["Ga", 0.3333, 0.6667, 0.5027], ["Ga", 0.3333, 0.1667, 0.5027], ["Ga", 0.5, 0.5, 0.5027], ["Ga", 0.6667, 0.8333, 0.5027], ["Ga", 0.5, 0.0, 0.5027], ["Ga", 0.6667, 0.3333, 0.5027], ["Ga", 0.8333, 0.6667, 0.5027], ["Ga", 0.8333, 0.1667, 0.5027], ["N", 0.1667, 0.6667, 0.4886], ["N", 0.3333, 1.0, 0.4886], ["N", 0.1667, 0.1667, 0.4886], ["N", 0.3333, 0.5, 0.4886], ["N", 0.5, 0.8333, 0.4886], ["N", 0.5, 0.3333, 0.4886], ["N", 0.6667, 0.6667, 0.4886], ["N", 0.8333, 1.0, 0.4886], ["N", 0.6667, 0.1667, 0.4886], ["N", 0.8333, 0.5, 0.4886], ["N", 0.0, 0.8333, 0.4886], ["N", 1.0, 0.3333, 0.4886], ["Ga", 0.1667, 0.6667, 0.4456], ["Ga", 0.3333, 1.0, 0.4456], ["Ga", 0.1667, 0.1667, 0.4456], ["Ga", 0.3333, 0.5, 0.4456], ["Ga", 0.5, 0.8333, 0.4456], ["Ga", 0.5, 0.3333, 0.4456], ["Ga", 0.6667, 0.6667, 0.4456], ["Ga", 0.8333, 1.0, 0.4456], ["Ga", 0.6667, 0.1667, 0.4456], ["Ga", 0.8333, 0.5, 0.4456], ["Ga", 0.0, 0.8333, 0.4456], ["Ga", 1.0, 0.3333, 0.4456], ["N", 0.0, 0.5, 0.4315], ["N", 0.1667, 0.8333, 0.4315], ["N", 0.0, 0.0, 0.4315], ["N", 0.1667, 0.3333, 0.4315], ["N", 0.3333, 0.6667, 0.4315], ["N", 0.3333, 0.1667, 0.4315], ["N", 0.5, 0.5, 0.4315], ["N", 0.6667, 0.8333, 0.4315], ["N", 0.5, 0.0, 0.4315], ["N", 0.6667, 0.3333, 0.4315], ["N", 0.8333, 0.6667, 0.4315], ["N", 0.8333, 0.1667, 0.4315], ["Ga", 0.0, 0.5, 0.3885], ["Ga", 0.1667, 0.8333, 0.3885], ["Ga", 0.0, 0.0, 0.3885], ["Ga", 0.1667, 0.3333, 0.3885], ["Ga", 0.3333, 0.6667, 0.3885], ["Ga", 0.3333, 0.1667, 0.3885], ["Ga", 0.5, 0.5, 0.3885], ["Ga", 0.6667, 0.8333, 0.3885], ["Ga", 0.5, 0.0, 0.3885], ["Ga", 0.6667, 0.3333, 0.3885], ["Ga", 0.8333, 0.6667, 0.3885], ["Ga", 0.8333, 0.1667, 0.3885], ["N", 0.1667, 0.6667, 0.3744], ["N", 0.3333, 1.0, 0.3744], ["N", 0.1667, 0.1667, 0.3744], ["N", 0.3333, 0.5, 0.3744], ["N", 0.5, 0.8333, 0.3744], ["N", 0.5, 0.3333, 0.3744], ["N", 0.6667, 0.6667, 0.3744], ["N", 0.8333, 1.0, 0.3744], ["N", 0.6667, 0.1667, 0.3744], ["N", 0.8333, 0.5, 0.3744], ["N", 0.0, 0.8333, 0.3744], ["N", 1.0, 0.3333, 0.3744], ["H", 0.3333, 1.0, 0.352], ["H", 0.1667, 0.1667, 0.352], ["H", 0.3333, 0.5, 0.352], ["H", 0.5, 0.8333, 0.352], ["H", 0.6667, 0.6667, 0.352], ["H", 0.6667, 0.1667, 0.352], ["H", 0.8333, 0.5, 0.352], ["H", 0.0, 0.8333, 0.352], ["H", 1.0, 0.3333, 0.352], ["Ga", 0.0001, 0.4967, 1.0], ["Ga", 0.1681, 0.8337, 0.9978], ["Ga", 0.9992, 0.0017, 0.9974], ["Ga", 0.1649, 0.3301, 0.0017], ["Ga", 0.3327, 0.6624, 0.0019], ["Ga", 0.3334, 0.1616, 0.0007], ["Ga", 0.4938, 0.4934, 0.0003], ["Ga", 0.6625, 0.8316, 0.9968], ["Ga", 0.4982, 0.9963, 0.999], ["Ga", 0.6607, 0.3248, 0.9991], ["Ga", 0.834, 0.6669, 0.0081], ["Ga", 0.8339, 0.1628, 0.0004], ["N", 0.1638, 0.6659, 0.0134], ["N", 0.3322, 0.9949, 0.0143], ["N", 0.1648, 0.162, 0.014], ["N", 0.332, 0.4963, 0.0157], ["N", 0.4997, 0.8308, 0.0139], ["N", 0.5004, 0.3307, 0.0146], ["N", 0.6642, 0.665, 0.013], ["N", 0.831, 0.9941, 0.0131], ["N", 0.6657, 0.1626, 0.0139], ["N", 0.8307, 0.496, 0.0131], ["N", 0.0008, 0.8351, 0.0134], ["N", 0.9981, 0.3311, 0.015], ["Ga", 0.1664, 0.6672, 0.0567], ["Ga", 0.3336, 0.9992, 0.0569], ["Ga", 0.1665, 0.1659, 0.0568], ["Ga", 0.333, 0.4994, 0.0578], ["Ga", 0.5005, 0.8338, 0.0567], ["Ga", 0.5001, 0.3327, 0.0571], ["Ga", 0.6642, 0.667, 0.0574], ["Ga", 0.8331, 0.9989, 0.0563], ["Ga", 0.6663, 0.1656, 0.0567], ["Ga", 0.8329, 0.4972, 0.0576], ["Ga", 0.003, 0.8365, 0.0574], ["Ga", 0.9997, 0.3327, 0.0574], ["N", 0.0, 0.5, 0.0712], ["N", 0.1667, 0.8333, 0.0712], ["N", 0.0, 0.0, 0.0712], ["N", 0.1667, 0.3333, 0.0712], ["N", 0.3333, 0.6667, 0.0712], ["N", 0.3333, 0.1667, 0.0712], ["N", 0.5, 0.5, 0.0712], ["N", 0.6667, 0.8333, 0.0712], ["N", 0.5, 0.0, 0.0712], ["N", 0.6667, 0.3333, 0.0712], ["N", 0.8333, 0.6667, 0.0712], ["N", 0.8333, 0.1667, 0.0712], ["Ga", 0.0, 0.5, 0.1142], ["Ga", 0.1667, 0.8333, 0.1142], ["Ga", 0.0, 0.0, 0.1142], ["Ga", 0.1667, 0.3333, 0.1142], ["Ga", 0.3333, 0.6667, 0.1142], ["Ga", 0.3333, 0.1667, 0.1142], ["Ga", 0.5, 0.5, 0.1142], ["Ga", 0.6667, 0.8333, 0.1142], ["Ga", 0.5, 0.0, 0.1142], ["Ga", 0.6667, 0.3333, 0.1142], ["Ga", 0.8333, 0.6667, 0.1142], ["Ga", 0.8333, 0.1667, 0.1142], ["N", 0.1667, 0.6667, 0.1283], ["N", 0.3333, 1.0, 0.1283], ["N", 0.1667, 0.1667, 0.1283], ["N", 0.3333, 0.5, 0.1283], ["N", 0.5, 0.8333, 0.1283], ["N", 0.5, 0.3333, 0.1283], ["N", 0.6667, 0.6667, 0.1283], ["N", 0.8333, 1.0, 0.1283], ["N", 0.6667, 0.1667, 0.1283], ["N", 0.8333, 0.5, 0.1283], ["N", 0.0, 0.8333, 0.1283], ["N", 1.0, 0.3333, 0.1283], ["Ga", 0.1667, 0.6667, 0.1713], ["Ga", 0.3333, 1.0, 0.1713], ["Ga", 0.1667, 0.1667, 0.1713], ["Ga", 0.3333, 0.5, 0.1713], ["Ga", 0.5, 0.8333, 0.1713], ["Ga", 0.5, 0.3333, 0.1713], ["Ga", 0.6667, 0.6667, 0.1713], ["Ga", 0.8333, 1.0, 0.1713], ["Ga", 0.6667, 0.1667, 0.1713], ["Ga", 0.8333, 0.5, 0.1713], ["Ga", 0.0, 0.8333, 0.1713], ["Ga", 1.0, 0.3333, 0.1713], ["N", 0.0, 0.5, 0.1854], ["N", 0.1667, 0.8333, 0.1854], ["N", 0.0, 0.0, 0.1854], ["N", 0.1667, 0.3333, 0.1854], ["N", 0.3333, 0.6667, 0.1854], ["N", 0.3333, 0.1667, 0.1854], ["N", 0.5, 0.5, 0.1854], ["N", 0.6667, 0.8333, 0.1854], ["N", 0.5, 0.0, 0.1854], ["N", 0.6667, 0.3333, 0.1854], ["N", 0.8333, 0.6667, 0.1854], ["N", 0.8333, 0.1667, 0.1854], ["Ga", 0.0, 0.5, 0.2284], ["Ga", 0.1667, 0.8333, 0.2284], ["Ga", 0.0, 0.0, 0.2284], ["Ga", 0.1667, 0.3333, 0.2284], ["Ga", 0.3333, 0.6667, 0.2284], ["Ga", 0.3333, 0.1667, 0.2284], ["Ga", 0.5, 0.5, 0.2284], ["Ga", 0.6667, 0.8333, 0.2284], ["Ga", 0.5, 0.0, 0.2284], ["Ga", 0.6667, 0.3333, 0.2284], ["Ga", 0.8333, 0.6667, 0.2284], ["Ga", 0.8333, 0.1667, 0.2284], ["N", 0.1667, 0.6667, 0.2425], ["N", 0.3333, 1.0, 0.2425], ["N", 0.1667, 0.1667, 0.2425], ["N", 0.3333, 0.5, 0.2425], ["N", 0.5, 0.8333, 0.2425], ["N", 0.5, 0.3333, 0.2425], ["N", 0.6667, 0.6667, 0.2425], ["N", 0.8333, 1.0, 0.2425], ["N", 0.6667, 0.1667, 0.2425], ["N", 0.8333, 0.5, 0.2425], ["N", 0.0, 0.8333, 0.2425], ["N", 1.0, 0.3333, 0.2425], ["H", 0.3333, 1.0, 0.2649], ["H", 0.1667, 0.1667, 0.2649], ["H", 0.3333, 0.5, 0.2649], ["H", 0.5, 0.8333, 0.2649], ["H", 0.6667, 0.6667, 0.2649], ["H", 0.6667, 0.1667, 0.2649], ["H", 0.8333, 0.5, 0.2649], ["H", 0.0, 0.8333, 0.2649], ["H", 1.0, 0.3333, 0.2649], ["O", 0.6631, 0.6098, 0.8863], ["O", 0.4775, 0.8656, 0.8438], ["O", 0.5216, 0.6645, 0.7073], ["Ho", 0.8503, 0.9867, 0.7561], ["Hf", 0.6578, 0.4206, 0.8745], ["Ho", 0.9575, 0.0222, 0.8406], ["O", 0.1866, 0.5486, 0.7147], ["O", 0.524, 0.1958, 0.7084], ["Ho", 0.3503, 0.1637, 0.746], ["O", 0.9888, 0.4978, 0.6542], ["O", 0.511, 0.3634, 0.9081], ["O", 0.0002, 0.3941, 0.9062], ["Hf", 0.2252, 0.7585, 0.7434], ["Hf", 0.6116, 0.0433, 0.87], ["O", 0.2544, 0.0956, 0.9063], ["O", 0.6738, 0.3553, 0.6555], ["O", 0.3809, 0.2101, 0.6559], ["Ho", 0.4624, 0.9649, 0.799], ["O", 0.0391, 0.8686, 0.8439], ["O", 0.3448, 0.1619, 0.961], ["O", 0.7882, 0.0639, 0.8491], ["O", 0.5711, 0.2082, 0.8788], ["O", 0.4222, 0.9531, 0.8963], ["O", 0.8636, 0.8692, 0.7069], ["Ho", 0.3448, 0.1813, 0.8613], ["O", 0.195, 0.0329, 0.7068], ["O", 0.0746, 0.7892, 0.8948], ["Hf", 0.8259, 0.3055, 0.9354], ["Hf", 0.5232, 0.5415, 0.7446], ["Hf", 0.5248, 0.3565, 0.6852], ["O", 0.5216, 0.5131, 0.6586], ["O", 0.3517, 0.4985, 0.7686], ["O", 0.2284, 0.7533, 0.8124], ["Ho", 0.4758, 0.1352, 0.9272], ["O", 0.8461, 0.1651, 0.9601], ["O", 0.4909, 0.9899, 0.9586], ["Ho", 0.8068, 0.9832, 0.9271], ["Ho", 0.5428, 0.8653, 0.6888], ["Hf", 0.8294, 0.3441, 0.6738], ["O", 0.3476, 0.847, 0.7052], ["O", 0.669, 0.3155, 0.9581], ["O", 0.9991, 0.0081, 0.9563], ["Ho", 0.4476, 0.8165, 0.9303], ["Ho", 0.1616, 0.6676, 0.6779], ["Hf", 0.0337, 0.873, 0.6881], ["O", 0.6649, 0.5249, 0.7088], ["O", 0.1088, 0.5949, 0.8583], ["O", 0.8239, 0.3261, 0.7791], ["O", 0.154, 0.8493, 0.9581], ["O", 0.1369, 0.4621, 0.7952], ["O", 0.012, 0.0055, 0.6576], ["O", 0.9736, 0.1517, 0.7989], ["O", 0.9472, 0.9711, 0.8908], ["Ho", 0.9466, 0.1182, 0.6884], ["Ho", 0.3624, 0.0269, 0.6793], ["O", 0.7225, 0.0246, 0.7135], ["O", 0.5194, 0.3841, 0.7656], ["Ho", 0.6769, 0.5593, 0.9339], ["O", 0.0596, 0.6136, 0.7644], ["O", 0.3284, 0.5425, 0.8407], ["O", 0.7923, 0.5608, 0.8031], ["O", 0.342, 0.6636, 0.6576], ["Ho", 0.1398, 0.9205, 0.8002], ["Ho", 0.0324, 0.4103, 0.7488], ["O", 0.7008, 0.0341, 0.7774], ["Hf", 0.8801, 0.7659, 0.8775], ["Ho", 0.2601, 0.8264, 0.861], ["Ho", 0.6832, 0.1686, 0.7415], ["Hf", 0.7048, 0.6959, 0.6849], ["O", 0.0675, 0.7364, 0.7104], ["O", 0.7273, 0.1364, 0.9092], ["O", 0.6494, 0.8269, 0.9564], ["O", 0.9358, 0.3521, 0.8376], ["Ho", 0.6249, 0.3363, 0.7991], ["Ho", 0.9978, 0.5503, 0.8134], ["O", 0.6253, 0.1495, 0.8261], ["O", 0.8561, 0.3443, 0.7153], ["O", 0.8001, 0.4613, 0.9121], ["O", 0.2619, 0.4337, 0.9053], ["Hf", 0.3407, 0.6308, 0.7994], ["O", 0.8562, 0.6987, 0.6589], ["O", 0.1691, 0.8548, 0.6559], ["O", 0.6902, 0.7165, 0.7586], ["O", 0.6118, 0.8631, 0.8951], ["O", 0.3845, 0.3638, 0.7134], ["O", 0.9213, 0.8887, 0.791], ["O", 0.2609, 0.9332, 0.761], ["O", 0.8356, 0.185, 0.6564], ["Hf", 0.1736, 0.4969, 0.9369], ["O", 0.3252, 0.6461, 0.9618], ["O", 0.3932, 0.7767, 0.7669], ["O", 0.1735, 0.342, 0.9615], ["O", 0.8696, 0.7586, 0.9251], ["O", 0.1732, 0.226, 0.8463], ["Hf", 0.8184, 0.189, 0.8122], ["O", 0.4932, 0.486, 0.9603], ["Ho", 0.1378, 0.4059, 0.8647], ["Ho", 0.2042, 0.302, 0.7998], ["Hf", 0.0055, 0.5811, 0.8947], ["O", 0.1416, 0.3199, 0.6607], ["O", 0.8632, 0.5743, 0.8623], ["Hf", 0.7449, 0.7104, 0.8009], ["O", 0.2177, 0.6645, 0.9106], ["O", 0.5498, 0.6846, 0.8091], ["O", 0.5285, 0.3704, 0.8398], ["O", 0.2206, 0.1341, 0.7834], ["O", 0.9949, 0.4754, 0.9591], ["O", 0.3266, 0.0217, 0.8318], ["O", 0.6714, 0.8234, 0.6572], ["Hf", 0.0856, 0.9271, 0.9287], ["Ho", 0.5455, 0.7048, 0.8581], ["O", 0.0018, 0.1922, 0.7337], ["Ho", 0.3105, 0.4828, 0.6867], ["Ho", 0.3201, 0.3104, 0.9341], ["O", 0.517, 0.1453, 0.7701], ["O", 0.5151, 0.996, 0.6555], ["O", 0.7703, 0.7938, 0.8435]]}, "structure_after_r2scan": {"lattice_angstrom": [[9.567, 5.524, 0.0], [-9.567, 5.524, 0.0], [0.0, 0.0, 45.484]], "sites_fractional": [["Ga", 0.0014, 0.5016, 0.6136], ["Ga", 0.1688, 0.8406, 0.6156], ["Ga", 0.0038, 0.0037, 0.6185], ["Ga", 0.1646, 0.3322, 0.6198], ["Ga", 0.3397, 0.6682, 0.6177], ["Ga", 0.3381, 0.1744, 0.6167], ["Ga", 0.5036, 0.5039, 0.6173], ["Ga", 0.6698, 0.835, 0.6172], ["Ga", 0.5042, 0.0005, 0.6165], ["Ga", 0.6658, 0.3373, 0.614], ["Ga", 0.8392, 0.6728, 0.618], ["Ga", 0.8349, 0.1682, 0.6155], ["N", 0.1715, 0.6715, 0.6036], ["N", 0.338, 0.0055, 0.6029], ["N", 0.1689, 0.1694, 0.6035], ["N", 0.3338, 0.4991, 0.6038], ["N", 0.5033, 0.8335, 0.6025], ["N", 0.5023, 0.3393, 0.6016], ["N", 0.6709, 0.669, 0.6032], ["N", 0.8361, 0.0023, 0.6033], ["N", 0.6687, 0.17, 0.6024], ["N", 0.8352, 0.5052, 0.6022], ["N", 0.002, 0.8377, 0.6025], ["N", 0.0018, 0.3345, 0.6022], ["Ga", 0.1684, 0.668, 0.5599], ["Ga", 0.3343, 0.0013, 0.56], ["Ga", 0.1667, 0.1672, 0.5606], ["Ga", 0.333, 0.4992, 0.5607], ["Ga", 0.5005, 0.833, 0.5599], ["Ga", 0.4997, 0.3343, 0.5593], ["Ga", 0.6672, 0.6668, 0.5603], ["Ga", 0.8339, 0.9998, 0.5602], ["Ga", 0.6668, 0.1667, 0.5595], ["Ga", 0.8334, 0.5016, 0.5594], ["Ga", 0.9997, 0.8341, 0.5599], ["Ga", 0.001, 0.3329, 0.5596], ["N", 0.0, 0.5, 0.5457], ["N", 0.1667, 0.8333, 0.5457], ["N", 0.0, 0.0, 0.5457], ["N", 0.1667, 0.3333, 0.5457], ["N", 0.3333, 0.6667, 0.5457], ["N", 0.3333, 0.1667, 0.5457], ["N", 0.5, 0.5, 0.5457], ["N", 0.6667, 0.8333, 0.5457], ["N", 0.5, 0.0, 0.5457], ["N", 0.6667, 0.3333, 0.5457], ["N", 0.8333, 0.6667, 0.5457], ["N", 0.8333, 0.1667, 0.5457], ["Ga", 0.0, 0.5, 0.5027], ["Ga", 0.1667, 0.8333, 0.5027], ["Ga", 0.0, 0.0, 0.5027], ["Ga", 0.1667, 0.3333, 0.5027], ["Ga", 0.3333, 0.6667, 0.5027], ["Ga", 0.3333, 0.1667, 0.5027], ["Ga", 0.5, 0.5, 0.5027], ["Ga", 0.6667, 0.8333, 0.5027], ["Ga", 0.5, 0.0, 0.5027], ["Ga", 0.6667, 0.3333, 0.5027], ["Ga", 0.8333, 0.6667, 0.5027], ["Ga", 0.8333, 0.1667, 0.5027], ["N", 0.1667, 0.6667, 0.4886], ["N", 0.3333, 1.0, 0.4886], ["N", 0.1667, 0.1667, 0.4886], ["N", 0.3333, 0.5, 0.4886], ["N", 0.5, 0.8333, 0.4886], ["N", 0.5, 0.3333, 0.4886], ["N", 0.6667, 0.6667, 0.4886], ["N", 0.8333, 1.0, 0.4886], ["N", 0.6667, 0.1667, 0.4886], ["N", 0.8333, 0.5, 0.4886], ["N", 0.0, 0.8333, 0.4886], ["N", 1.0, 0.3333, 0.4886], ["Ga", 0.1667, 0.6667, 0.4456], ["Ga", 0.3333, 1.0, 0.4456], ["Ga", 0.1667, 0.1667, 0.4456], ["Ga", 0.3333, 0.5, 0.4456], ["Ga", 0.5, 0.8333, 0.4456], ["Ga", 0.5, 0.3333, 0.4456], ["Ga", 0.6667, 0.6667, 0.4456], ["Ga", 0.8333, 1.0, 0.4456], ["Ga", 0.6667, 0.1667, 0.4456], ["Ga", 0.8333, 0.5, 0.4456], ["Ga", 0.0, 0.8333, 0.4456], ["Ga", 1.0, 0.3333, 0.4456], ["N", 0.0, 0.5, 0.4315], ["N", 0.1667, 0.8333, 0.4315], ["N", 0.0, 0.0, 0.4315], ["N", 0.1667, 0.3333, 0.4315], ["N", 0.3333, 0.6667, 0.4315], ["N", 0.3333, 0.1667, 0.4315], ["N", 0.5, 0.5, 0.4315], ["N", 0.6667, 0.8333, 0.4315], ["N", 0.5, 0.0, 0.4315], ["N", 0.6667, 0.3333, 0.4315], ["N", 0.8333, 0.6667, 0.4315], ["N", 0.8333, 0.1667, 0.4315], ["Ga", 0.0, 0.5, 0.3885], ["Ga", 0.1667, 0.8333, 0.3885], ["Ga", 0.0, 0.0, 0.3885], ["Ga", 0.1667, 0.3333, 0.3885], ["Ga", 0.3333, 0.6667, 0.3885], ["Ga", 0.3333, 0.1667, 0.3885], ["Ga", 0.5, 0.5, 0.3885], ["Ga", 0.6667, 0.8333, 0.3885], ["Ga", 0.5, 0.0, 0.3885], ["Ga", 0.6667, 0.3333, 0.3885], ["Ga", 0.8333, 0.6667, 0.3885], ["Ga", 0.8333, 0.1667, 0.3885], ["N", 0.1667, 0.6667, 0.3744], ["N", 0.3333, 1.0, 0.3744], ["N", 0.1667, 0.1667, 0.3744], ["N", 0.3333, 0.5, 0.3744], ["N", 0.5, 0.8333, 0.3744], ["N", 0.5, 0.3333, 0.3744], ["N", 0.6667, 0.6667, 0.3744], ["N", 0.8333, 1.0, 0.3744], ["N", 0.6667, 0.1667, 0.3744], ["N", 0.8333, 0.5, 0.3744], ["N", 0.0, 0.8333, 0.3744], ["N", 1.0, 0.3333, 0.3744], ["H", 0.3333, 1.0, 0.352], ["H", 0.1667, 0.1667, 0.352], ["H", 0.3333, 0.5, 0.352], ["H", 0.5, 0.8333, 0.352], ["H", 0.6667, 0.6667, 0.352], ["H", 0.6667, 0.1667, 0.352], ["H", 0.8333, 0.5, 0.352], ["H", 0.0, 0.8333, 0.352], ["H", 1.0, 0.3333, 0.352], ["Ga", 0.999, 0.4967, 0.9999], ["Ga", 0.1665, 0.8341, 0.9979], ["Ga", 0.9969, 0.0007, 0.9975], ["Ga", 0.1642, 0.3303, 0.0016], ["Ga", 0.3313, 0.6627, 0.0017], ["Ga", 0.3324, 0.1619, 0.0006], ["Ga", 0.4927, 0.4935, 0.0001], ["Ga", 0.6604, 0.8322, 0.9971], ["Ga", 0.4961, 0.9962, 0.9986], ["Ga", 0.6594, 0.3252, 0.9992], ["Ga", 0.8334, 0.6678, 0.0077], ["Ga", 0.833, 0.1631, 0.0004], ["N", 0.1625, 0.6659, 0.0135], ["N", 0.3311, 0.9952, 0.0144], ["N", 0.1635, 0.162, 0.0139], ["N", 0.3314, 0.497, 0.0156], ["N", 0.4976, 0.8312, 0.0141], ["N", 0.4994, 0.331, 0.0147], ["N", 0.6633, 0.6654, 0.013], ["N", 0.8297, 0.9944, 0.0134], ["N", 0.6645, 0.1627, 0.0137], ["N", 0.83, 0.4966, 0.0132], ["N", 1.0, 0.8356, 0.0138], ["N", 0.9975, 0.3313, 0.015], ["Ga", 0.1663, 0.6673, 0.0565], ["Ga", 0.3336, 0.9993, 0.0567], ["Ga", 0.1663, 0.1658, 0.0567], ["Ga", 0.3329, 0.4995, 0.0576], ["Ga", 0.5001, 0.834, 0.0566], ["Ga", 0.4999, 0.3328, 0.057], ["Ga", 0.664, 0.6671, 0.0571], ["Ga", 0.833, 0.999, 0.0562], ["Ga", 0.6659, 0.1654, 0.0565], ["Ga", 0.8328, 0.4973, 0.0574], ["Ga", 0.0029, 0.8366, 0.0572], ["Ga", 0.9997, 0.3327, 0.0573], ["N", 0.0, 0.5, 0.0712], ["N", 0.1667, 0.8333, 0.0712], ["N", 0.0, 0.0, 0.0712], ["N", 0.1667, 0.3333, 0.0712], ["N", 0.3333, 0.6667, 0.0712], ["N", 0.3333, 0.1667, 0.0712], ["N", 0.5, 0.5, 0.0712], ["N", 0.6667, 0.8333, 0.0712], ["N", 0.5, 0.0, 0.0712], ["N", 0.6667, 0.3333, 0.0712], ["N", 0.8333, 0.6667, 0.0712], ["N", 0.8333, 0.1667, 0.0712], ["Ga", 0.0, 0.5, 0.1142], ["Ga", 0.1667, 0.8333, 0.1142], ["Ga", 0.0, 0.0, 0.1142], ["Ga", 0.1667, 0.3333, 0.1142], ["Ga", 0.3333, 0.6667, 0.1142], ["Ga", 0.3333, 0.1667, 0.1142], ["Ga", 0.5, 0.5, 0.1142], ["Ga", 0.6667, 0.8333, 0.1142], ["Ga", 0.5, 0.0, 0.1142], ["Ga", 0.6667, 0.3333, 0.1142], ["Ga", 0.8333, 0.6667, 0.1142], ["Ga", 0.8333, 0.1667, 0.1142], ["N", 0.1667, 0.6667, 0.1283], ["N", 0.3333, 1.0, 0.1283], ["N", 0.1667, 0.1667, 0.1283], ["N", 0.3333, 0.5, 0.1283], ["N", 0.5, 0.8333, 0.1283], ["N", 0.5, 0.3333, 0.1283], ["N", 0.6667, 0.6667, 0.1283], ["N", 0.8333, 1.0, 0.1283], ["N", 0.6667, 0.1667, 0.1283], ["N", 0.8333, 0.5, 0.1283], ["N", 0.0, 0.8333, 0.1283], ["N", 1.0, 0.3333, 0.1283], ["Ga", 0.1667, 0.6667, 0.1713], ["Ga", 0.3333, 1.0, 0.1713], ["Ga", 0.1667, 0.1667, 0.1713], ["Ga", 0.3333, 0.5, 0.1713], ["Ga", 0.5, 0.8333, 0.1713], ["Ga", 0.5, 0.3333, 0.1713], ["Ga", 0.6667, 0.6667, 0.1713], ["Ga", 0.8333, 1.0, 0.1713], ["Ga", 0.6667, 0.1667, 0.1713], ["Ga", 0.8333, 0.5, 0.1713], ["Ga", 0.0, 0.8333, 0.1713], ["Ga", 1.0, 0.3333, 0.1713], ["N", 0.0, 0.5, 0.1854], ["N", 0.1667, 0.8333, 0.1854], ["N", 0.0, 0.0, 0.1854], ["N", 0.1667, 0.3333, 0.1854], ["N", 0.3333, 0.6667, 0.1854], ["N", 0.3333, 0.1667, 0.1854], ["N", 0.5, 0.5, 0.1854], ["N", 0.6667, 0.8333, 0.1854], ["N", 0.5, 0.0, 0.1854], ["N", 0.6667, 0.3333, 0.1854], ["N", 0.8333, 0.6667, 0.1854], ["N", 0.8333, 0.1667, 0.1854], ["Ga", 0.0, 0.5, 0.2284], ["Ga", 0.1667, 0.8333, 0.2284], ["Ga", 0.0, 0.0, 0.2284], ["Ga", 0.1667, 0.3333, 0.2284], ["Ga", 0.3333, 0.6667, 0.2284], ["Ga", 0.3333, 0.1667, 0.2284], ["Ga", 0.5, 0.5, 0.2284], ["Ga", 0.6667, 0.8333, 0.2284], ["Ga", 0.5, 0.0, 0.2284], ["Ga", 0.6667, 0.3333, 0.2284], ["Ga", 0.8333, 0.6667, 0.2284], ["Ga", 0.8333, 0.1667, 0.2284], ["N", 0.1667, 0.6667, 0.2425], ["N", 0.3333, 1.0, 0.2425], ["N", 0.1667, 0.1667, 0.2425], ["N", 0.3333, 0.5, 0.2425], ["N", 0.5, 0.8333, 0.2425], ["N", 0.5, 0.3333, 0.2425], ["N", 0.6667, 0.6667, 0.2425], ["N", 0.8333, 1.0, 0.2425], ["N", 0.6667, 0.1667, 0.2425], ["N", 0.8333, 0.5, 0.2425], ["N", 0.0, 0.8333, 0.2425], ["N", 1.0, 0.3333, 0.2425], ["H", 0.3333, 1.0, 0.2649], ["H", 0.1667, 0.1667, 0.2649], ["H", 0.3333, 0.5, 0.2649], ["H", 0.5, 0.8333, 0.2649], ["H", 0.6667, 0.6667, 0.2649], ["H", 0.6667, 0.1667, 0.2649], ["H", 0.8333, 0.5, 0.2649], ["H", 0.0, 0.8333, 0.2649], ["H", 1.0, 0.3333, 0.2649], ["O", 0.6541, 0.605, 0.8868], ["O", 0.4639, 0.8588, 0.8442], ["O", 0.5199, 0.6582, 0.7075], ["Ho", 0.8361, 0.9684, 0.7579], ["Hf", 0.6486, 0.4174, 0.8741], ["Ho", 0.9515, 0.0257, 0.8464], ["O", 0.1771, 0.5365, 0.7144], ["O", 0.5185, 0.1888, 0.7088], ["Ho", 0.3486, 0.1592, 0.7471], ["O", 0.9866, 0.497, 0.6548], ["O", 0.5054, 0.3588, 0.9084], ["O", 0.9954, 0.3897, 0.9064], ["Hf", 0.2105, 0.7541, 0.745], ["Hf", 0.5974, 0.0387, 0.8701], ["O", 0.2481, 0.0958, 0.9069], ["O", 0.6713, 0.3498, 0.6555], ["O", 0.3773, 0.1999, 0.6563], ["Ho", 0.4445, 0.9549, 0.8003], ["O", 0.0353, 0.8829, 0.8466], ["O", 0.3433, 0.162, 0.9612], ["O", 0.7752, 0.0581, 0.8511], ["O", 0.5587, 0.2037, 0.8787], ["O", 0.4107, 0.9487, 0.8969], ["O", 0.8573, 0.8635, 0.7074], ["Ho", 0.3375, 0.179, 0.8614], ["O", 0.1926, 0.0276, 0.7079], ["O", 0.0695, 0.786, 0.8948], ["Hf", 0.8204, 0.3024, 0.9352], ["Hf", 0.5314, 0.5297, 0.7434], ["Hf", 0.5195, 0.3477, 0.685], ["O", 0.5182, 0.5084, 0.6585], ["O", 0.3644, 0.4777, 0.7699], ["O", 0.1921, 0.7609, 0.8133], ["Ho", 0.4692, 0.1321, 0.9268], ["O", 0.8413, 0.163, 0.9602], ["O", 0.4842, 0.9884, 0.9585], ["Ho", 0.7934, 0.9819, 0.9279], ["Ho", 0.5283, 0.8505, 0.6888], ["Hf", 0.8273, 0.3408, 0.6737], ["O", 0.3394, 0.8384, 0.707], ["O", 0.6676, 0.3204, 0.9583], ["O", 0.9871, 0.999, 0.9567], ["Ho", 0.4388, 0.8149, 0.93], ["Ho", 0.1587, 0.6631, 0.679], ["Hf", 0.0315, 0.8721, 0.6886], ["O", 0.6646, 0.5194, 0.7076], ["O", 0.0989, 0.5876, 0.8583], ["O", 0.8151, 0.3118, 0.7792], ["O", 0.1484, 0.848, 0.9585], ["O", 0.1413, 0.4619, 0.7905], ["O", 0.0045, 0.0037, 0.6587], ["O", 0.9558, 0.1212, 0.8005], ["O", 0.9349, 0.9636, 0.8943], ["Ho", 0.9129, 0.0907, 0.6908], ["Ho", 0.3583, 0.02, 0.6811], ["O", 0.7047, 0.0077, 0.7139], ["O", 0.5382, 0.3753, 0.7623], ["Ho", 0.6711, 0.5443, 0.9339], ["O", 0.0429, 0.6006, 0.7632], ["O", 0.3244, 0.5435, 0.84], ["O", 0.7906, 0.5487, 0.8046], ["O", 0.3408, 0.6623, 0.6586], ["Ho", 0.1337, 0.9246, 0.8025], ["Ho", 0.0194, 0.4024, 0.7475], ["O", 0.6899, 0.0214, 0.7781], ["Hf", 0.8721, 0.7597, 0.8783], ["Ho", 0.2476, 0.8213, 0.861], ["Ho", 0.6749, 0.1565, 0.7424], ["Hf", 0.7001, 0.6904, 0.6843], ["O", 0.0608, 0.7313, 0.7106], ["O", 0.7112, 0.1314, 0.9103], ["O", 0.6412, 0.8295, 0.9571], ["O", 0.953, 0.3403, 0.8343], ["Ho", 0.6213, 0.3267, 0.7993], ["Ho", 0.0006, 0.5447, 0.8116], ["O", 0.6188, 0.1439, 0.8264], ["O", 0.8433, 0.3305, 0.7151], ["O", 0.7916, 0.45, 0.911], ["O", 0.2598, 0.4324, 0.9058], ["Hf", 0.3538, 0.6121, 0.7969], ["O", 0.853, 0.6962, 0.6587], ["O", 0.1666, 0.8515, 0.6567], ["O", 0.6853, 0.7069, 0.7599], ["O", 0.6019, 0.859, 0.8957], ["O", 0.382, 0.3573, 0.7132], ["O", 0.9197, 0.8703, 0.7889], ["O", 0.2507, 0.9296, 0.7625], ["O", 0.8332, 0.1812, 0.6569], ["Hf", 0.1697, 0.4941, 0.9369], ["O", 0.3193, 0.6455, 0.9618], ["O", 0.3738, 0.7645, 0.77], ["O", 0.1716, 0.3402, 0.9616], ["O", 0.8643, 0.7413, 0.926], ["O", 0.1643, 0.2247, 0.8475], ["Hf", 0.8075, 0.1735, 0.8122], ["O", 0.4896, 0.4819, 0.9603], ["Ho", 0.1405, 0.41, 0.8653], ["Ho", 0.1736, 0.2834, 0.8008], ["Hf", 0.9989, 0.5768, 0.8948], ["O", 0.1495, 0.3289, 0.6596], ["O", 0.8554, 0.5721, 0.863], ["Hf", 0.7481, 0.7016, 0.8019], ["O", 0.2116, 0.6603, 0.9104], ["O", 0.5544, 0.6806, 0.81], ["O", 0.5216, 0.364, 0.8393], ["O", 0.2331, 0.144, 0.7857], ["O", 0.9905, 0.4723, 0.9593], ["O", 0.3243, 0.0206, 0.8337], ["O", 0.6705, 0.8252, 0.6577], ["Hf", 0.077, 0.9226, 0.9289], ["Ho", 0.5424, 0.7062, 0.8582], ["O", 0.9782, 0.1747, 0.7352], ["Ho", 0.3074, 0.4773, 0.6874], ["Ho", 0.3165, 0.3078, 0.934], ["O", 0.5089, 0.1321, 0.7708], ["O", 0.5053, 0.9861, 0.6562], ["O", 0.7673, 0.7921, 0.8441]]}, "definitions": "The barrier for holes is the channel's valence edge less the insulator's, and that for electrons is the insulator's conduction edge less the channel's. By our own rule, the glass's valence edge passes over one filled level for every 20 anions, which in oxides usually puts it 0.2 to 0.7 eV under the highest, and with nitrogen can put it further. Its conduction edge passes over up to as many empty levels that are spread over fewer than ten atoms.", "run_times": ["r²SCAN and HSE06 on the channel's crystal in our DFT code (4 atoms): 11 s on 16 vCPUs (Intel Xeon).", "melt, quench and vibrations of the glass with PET-MAD, 6 runs (100 atoms): 1,640 to 2,567 s each on 4 vCPUs (AMD EPYC).", "r²SCAN relaxation of the glass in our DFT code, 6 runs (100 atoms): 196 to 1,130 s each on 16 vCPUs (Intel Xeon).", "levels of the glass in our DFT code, once with HSE06 and twice with dielectric-dependent PBE0, 6 runs (100 atoms): 489 to 712 s each on 16 vCPUs (AMD EPYC, Intel Xeon).", "melt and quench of the insulator on the channel with PET-MAD, 10 runs (285 atoms): 786 to 1,831 s each on 16 vCPUs (AMD EPYC, Intel Xeon).", "r²SCAN relaxation of the stack in our DFT code, 10 runs (375 atoms): 547 to 1,899 s each on 16 vCPUs (AMD EPYC, Intel Xeon)."]}